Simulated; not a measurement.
{"formula": "Sc2Ni2Rh4C", "space_group": "I4/mmm", "property": "electric field gradients and quadrupole couplings", "method": {"name": "r²SCAN", "program": "our DFT code", "known_error": "In our tests on 74 crystals, none a known magnet or with a U, 83 quadrupole couplings lay typically 10% from the measured ones, but small ones can be far off, and in four salts with nearly degenerate d orbitals Fe's Mössbauer splittings were mostly 1.6 to 3 times too large."}, "notes": ["The gradients are for atoms at rest. Vzz is the tensor's principal value of largest size. A coupling is the size of eQVzz/h, for the isotope's tabulated quadrupole moment Q (Stone, IAEA, INDC(NDS)-0833, 2021).", "The gradient at Ni is less sure than the known error says. In our repeats of gradients over 0.3 × 10²¹ V/m² that passed our other checks, our DFT code's and VASP's sizes differed by over a quarter at 17 of 48 sites of Ni and 12 of 44 of Ir, against 4% of all others.", "The gradients are those of the magnetic state, whose order, uneven filling of the orbitals or slight distortion can give a site a gradient or an asymmetry that the structure's symmetry forbids. Where it makes a site's atoms differ, the largest is given. An NQR line leaves out the hyperfine field of that order, which would split it.", "The remaining notes are on the crystal's structure and ground state.", "r²SCAN can give a metal moments that are too large, or that the real one lacks, and can choose the wrong order."], "caution": "Some of these results are doubtful; see the notes after them.", "structure": {"cell": {"a": 5.628, "c": 7.484}, "sites": [["Sc", "4d", 0, 0.5, 0.25], ["Ni", "4e", 0, 0, 0.2546], ["Rh", "8h", 0.255, 0.255, 0], ["C", "2a", 0, 0, 0]], "relaxed_in": "r²SCAN", "starting_structure": "a guess, made by putting other elements into another crystal's structure, and relaxing or resizing it with learned potentials"}, "values": {"sites": {"Sc": {"Vzz_1e21_V_per_m2": -0.77, "asymmetry": 0.0, "Vzz_axis": "along c", "isotope": "45Sc", "quadrupole_coupling_size_MHz": 4.09, "highest_NQR_line_MHz": 0.876}, "Ni": {"Vzz_1e21_V_per_m2": 2.53, "asymmetry": 0.0, "isotope": "61Ni", "quadrupole_coupling_size_MHz": 9.89, "highest_NQR_line_MHz": 4.95}, "Rh": {"Vzz_1e21_V_per_m2": -4.01, "asymmetry": 0.69}, "C": {"Vzz_1e21_V_per_m2": 0.13, "asymmetry": 0.0}}}, "ground_state": {"method": "r²SCAN", "program": "our DFT code", "energy_above_hull_meV_per_atom": 0, "magnetic_order": "ferromagnetic"}, "notes_on_the_results": {"notes": ["At Ni, Rh and C, a coarser mesh of k-points may change the gradient by up to a quarter, or by 0.04 × 10²¹ V/m² where it is small."]}, "run_times": {"this_property": ["Our DFT code, r²SCAN single point with electric field gradients, 2 runs (9 atoms, spin-polarised): 34 s (1,536 k-points) and 50 s (15×15×15 k-mesh) on 16 vCPUs (AMD EPYC)."]}}